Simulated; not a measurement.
{"formula": "La4Pd3Si", "space_group": "Pmm2", "property": "optical response and colour of a metal", "method": {"name": "r²SCAN", "program": "dft", "known_error": "In our tests on 21 metals, its reflectance near 633 nm missed the measured one by 4 percentage points in the median, but by 19 to 28 in copper, TiN and AuAl₂, and in an earlier test by 38 in VN."}, "notes": ["The spectrum is that of independent particles, without local fields or spin–orbit coupling. The free electrons' damping isn't calculated, but taken as 0.1 eV. The transitions between bands are smeared by 0.1 eV, and their lifetimes, which would smooth peaks and dips, are left out.", "A reflectance is a flat surface's at normal incidence, and the colour is that of its mirror reflection in daylight. They and ε are means over polarisations. The film is free-standing and has that mean ε, and the sunlight is AM1.5G. The sphere is far smaller than the wavelength, and a value for a range is a mean over photon energy.", "r²SCAN misplaces the f levels of La, so the transitions from or to them are unreliable.", "The lowest plasmon is taken as the first energy at which ε₁ rises through zero with an ε₂ under 2, or under 5 if that zero is sharp. The strongest peak of energy loss can lie far higher. Over 8 eV ε₁ often grazes zero, so the plasmon can be many eV wide, and another zero could have counted. Its energy hasn't been tested against measurement."], "values": {"unscreened_plasma_energy_of_free_electrons_eV": 3.02, "least_unscreened_plasma_energy_over_polarisations_eV": 1.54, "polarisation_of_plasmon_and_onset": "along b", "lowest_plasmon_eV": 11.58, "interband_onset_eV": null, "reflectance_percent": {"450 nm": 44, "550 nm": 50, "633 nm": 53, "650 nm": 54}, "permittivity_at_633_nm": {"ε1": -2.2, "ε2": 16}, "interband_ε2": {"0.5 eV": 44, "0.75 eV": 37, "1 eV": 31, "1.25 eV": 28, "1.5 eV": 25, "2 eV": 15, "3 eV": 11, "5 eV": 6.7}, "plasmonic_quality_−ε1/ε2_at_633_nm": 0.14, "colour_CIELAB": {"L*": 76, "a*": 0, "b*": 6, "C*": 6}, "sunlight_absorbed_by_an_opaque_piece_percent": 45, "daylight_through_a_10_nm_film_percent": 31, "width_of_hyperbolic_range_eV": 0.0, "absorption_of_a_small_sphere_in_water_um2_per_um3": {"400 to 700 nm": 20, "700 to 1350 nm": 5.7}, "mean_interband_ε2_from_800_to_2500_nm": 32}, "structure": {"cell": {"a": 4.15, "b": 4.435, "c": 11.3}, "sites": [["La", "1a", 0, 0, 0], ["La", "1b", 0, 0.5, 0.2733], ["La", "1c", 0.5, 0, 0.5038], ["La", "1d", 0.5, 0.5, 0.7733], ["Pd", "1a", 0, 0, 0.7231], ["Pd", "1b", 0, 0.5, 0.5512], ["Pd", "1c", 0.5, 0, 0.2114], ["Si", "1d", 0.5, 0.5, 0.0626]], "relaxed_in": "r²SCAN", "starting_structure": "a calculated one from the Alexandria database"}, "ground_state": {"method": "r²SCAN", "program": "dft", "energy_above_hull_meV_per_atom": 24, "magnetic_order": "none"}, "notes_on_the_results": {"notes": ["The free electrons' plasma energy is 3.02 eV (3.1 along a, 3.9 along b and 1.5 along c). The plasmon is given for light polarised along b, where the crystal conducts best. That polarisation's ε₁ first rises through zero at 2.79 eV, but with an ε₂ of 11 that is too damped to count as a plasmon. The lowest zero that is sharp, or has little loss, is the plasmon at 11.58 eV.", "For light polarised along b, the ε₂ of the transitions between bands is already over 1 at 0.3 eV, the lowest energy that is looked at, so no onset is given. A clear window, in which it stays under 1 just above the plasmon, is looked for only where the plasmon lies under 5 eV.", "At 633 nm, depending on the polarisation, it reflects 51% along a, 51% along b and 56% along c, a contrast of 5 points.", "The absorption of a small sphere of it in water has no strong, clear peak between 0.5 and 5 eV, but rises to 74 μm² per μm³ by 5 eV. The sphere's plasmon needs ε₁ near −3.5 and a small ε₂.", "From 0.3 eV, the lowest energy that is looked at, to 1.46 eV, ε₁ is negative for one polarisation and positive for another, and that is the widest of several such stretches. But to count as hyperbolic it has to be larger in size than ε₂ in both, and no such range is 0.05 eV wide. Within that stretch it comes nearest at 0.39 eV, where ε is −63 + 74i along a, −83 + 69i along b and 28 + 66i along c."]}, "run_times": {"this_property": ["r²SCAN single point with independent-particle optics (8 atoms, 288 k-points, 121 empty bands, k·p interpolation between the k-points): 49 min on 4 vCPUs (AMD EPYC)."]}}